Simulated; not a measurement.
{"film": "amorphous In–Ga–Zn oxide (In:Ga:Zn = 5:1:6)", "defect": "one added H", "method": "Plane-wave PAW DFT in VASP 6.6.1, with the potentials In_d, Ga_d_GW, Zn, O and H, at 450 eV, in a periodic amorphous cell of about 72 metal atoms, made self-consistent at the one k-point (¼, ¼, ¼). Each run begins with a rough one in PBEsol, which in a charged cell gives a BRMIX warning, as it starts from neutral atoms. Every run is a single point at a structure that r²SCAN relaxed in our DFT code, in a cell that a learned potential had quenched. A defect's structure is a minimum from a search about one site. It needn't be the lowest there, nor its charge the stable one. The cell has one defect for about 100 O, and a uniform background cancels any charge. Its O are matched to the perfect film's by the least movement, which also names any vacant site, and a distance from the defect is from the nearest of that site and its H. r²SCAN and LAK are meta-GGAs, and HSE06 is a screened hybrid. A quadrupole coupling, as NMR sees it, is C_Q = eQV_zz/h, where V_zz is the largest principal value in size of the electric field gradient at the nucleus, with the atoms at rest and no spin. η is that tensor's asymmetry, from 0 to 1, and near 1 the sign of C_Q means little. Q is 2.85783 for ²H, −25.58 for ¹⁷O, 772 for ¹¹⁵In, 107 for ⁷¹Ga and 122 for ⁶⁷Zn, in mb (Pyykkö, Mol. Phys. 116, 1328, 2018), the last good to 8%. The cores are frozen, so their polarisation is left out. The atoms described are any H, any hydroxyl's O, the nearest metal to any H on metal and, where electrons are trapped, the nearby metal or pair of metals whose spheres gain most s electrons in r²SCAN. Beside an H, those must also match the metals that hold the electrons in our DFT code. If that leaves no O or no metal, the most changed one is added, which is that within 4 Å whose 1s level the defect moves most, up or down. In, Ga and Zn count as bonded to O within 2.65, 2.35 and 2.5 Å, and to H within 2.45, 2.2 and 2.25, and H to O within 1.3.", "film's_making": "The film is modelled by 7 cubic, periodic and stoichiometric cells of 162 atoms, with no surface and no hydrogen of their own. A learned potential cooled each from a melt, at 10 K/ps from 1,900 to 700 K, at no pressure. 1 more of this film's cells was dropped for beginning to crystallise. r²SCAN relaxed the cells to zero pressure, though a cube keeps a shear stress of about 1 GPa, and aged them: it put a vacancy (neutral, and +2) or a proton at each O, or a hydride beside each metal atom, relaxed, undid that and relaxed again, and kept any form that was over 0.04 eV lower with no O–O or metal–metal bond. A wider search can still find lower ones. A sputtered or ALD film isn't made so, and its structure may differ.", "known_errors": "Against PySCF's r²SCAN with all electrons in 11 small molecules, the gradients at In, Ga and Zn were on average 10 to 12% too small with the usual potentials, and 2 to 4% with semicore ones, which free the next s and p shells. With either they were about 4% too small at O, and 3% too large at H. In four cells of amorphous InGaZnO₄, semicore potentials raised In's by 10%, Ga's by 9% and Zn's by 4%. No value here is corrected for that. In five defects' cells with the usual potentials, a cutoff of 600 eV or four k-points moved an element's in r²SCAN by under 1% on average. No larger cell was tried, and no second code has repeated a film.", "lab_check": "Against seven measured couplings of Zn, Ga and O in crystalline oxides and hydroxides, r²SCAN's median miss was 20%, which misses our bar of 15%, LAK's 20% and HSE06's 18%. r²SCAN's were 20 to 26% too small at three Ga, 43% at the one Zn, and up to 17% too large at three O. With semicore potentials, which we tried afterwards, its median miss was 18%. We found none at In or H, or in a film.", "series": "Quadrupole couplings: added H atoms in amorphous In–Ga–Zn oxide (In:Ga:Zn = 5:1:6)", "cell": {"name": "cell 3, site 131", "atoms_with_no_defect": "In30 Ga6 Zn36 O90", "side_Å": 12.78, "film's_density_g/cm³": 6.14}, "charge": "−1", "hydrogen_is": "H on metal", "atoms_within_4_Å_of_the_defect_or_described_below,_by_their_numbers_in_this_cell,_xyz_in_Å": "H 162: 0.00 0.00 0.00; Zn 69: -0.14 1.36 1.08; Zn 58: 1.65 0.09 -0.73; O 134: 1.84 1.68 0.52; Zn 44: -1.90 -1.96 0.33; O 103: 0.73 -0.05 -2.65; O 151: -2.47 1.41 0.02; O 96: -0.95 0.47 2.65; O 99: -0.30 -2.61 1.32; O 114: 2.36 -1.77 -0.27; O 145: -2.37 -1.23 -1.47; Zn 64: -0.80 -1.24 -2.67; Zn 51: -0.25 1.67 -2.67; Zn 62: -0.23 -1.31 2.89; Ga 30: 1.34 -3.09 0.59; O 157: -0.35 3.14 -1.44; Zn 38: 1.40 3.26 -0.54; O 147: -0.75 3.17 1.51; O 131: -3.22 -1.15 1.57; Zn 48: -1.91 3.25 0.03; In 0: -3.28 0.81 -1.81; O 153: 3.56 0.28 -1.66; In 7: -3.31 1.03 1.88", "about_this_form": ["This form came from a search for H on metal, which usually isn't the lowest at this charge: in r²SCAN a hydroxyl beside a metal–metal bond is often lower."], "nuclei": [{"nucleus": "²H of atom 162", "is": "an H on metal", "neighbours_(and_how_many_O_each_metal_has)": "Zn at 1.75 Å (3 O), Zn at 1.80 Å (4 O); nearest O at 2.55 and 2.75 Å", "C_Q_MHz": {"r²SCAN": -0.031, "LAK": -0.032, "HSE06": -0.033}, "η": {"r²SCAN": 0.95, "LAK": 0.95, "HSE06": 0.95}}, {"nucleus": "¹⁷O of atom 134", "is": "the most changed O within 4 Å", "neighbours_(and_how_many_O_each_metal_has)": "Zn at 1.95 Å (4 O), Zn at 2.03 Å (4 O), Zn at 2.08 Å (3 O), In at 2.21 Å (5 O)", "from_the_defect_Å": 2.55, "in_the_perfect_film": "Zn at 1.90 Å (4 O), Zn at 1.91 Å (4 O), Zn at 1.98 Å (4 O)", "moved_from_there_Å": 0.51, "in_the_perfect_film_in_r²SCAN": {"C_Q_MHz": 2.57, "η": 0.58}, "C_Q_MHz": {"r²SCAN": -2.2, "LAK": -2.1, "HSE06": -2.4}, "η": {"r²SCAN": 0.28, "LAK": 0.25, "HSE06": 0.3}}, {"nucleus": "⁶⁷Zn of atom 69", "is": "the nearest metal to an H on metal", "neighbours": "O at 1.95, 1.98 and 2.08 Å; H at 1.75 Å; nearest metal Zn at 2.80 Å", "from_the_defect_Å": 1.75, "in_the_perfect_film": "O at 1.90, 1.91, 1.92 and 2.42 Å; nearest metal Zn at 2.71 Å", "moved_from_there_Å": 0.45, "in_the_perfect_film_in_r²SCAN": {"C_Q_MHz": 42.6, "η": 0.18}, "C_Q_MHz": {"r²SCAN": 28.5, "LAK": 29.3, "HSE06": 29.3}, "η": {"r²SCAN": 0.37, "LAK": 0.39, "HSE06": 0.41}}], "other_atoms_within_4_Å": {"columns": "the atom (and its neighbours), its distance from the defect in Å, C_Q in MHz in the perfect film in r²SCAN, the same here in r²SCAN, LAK and HSE06, and η here in r²SCAN", "rows": ["Zn 58 (4 O and 1 H, was 4 O) 1.80 -21.5 12.8 13.3 13.4 0.54", "Zn 44 (4 O) 2.75 11.1 13.0 13.3 13.1 0.87", "O 103 (Zn4) 2.75 1.37 1.26 1.20 1.27 0.31", "O 151 (In2Zn, was In2Zn2) 2.84 -2.79 3.69 3.39 3.91 0.96", "O 96 (InGaZn2) 2.85 3.28 3.36 3.14 3.49 0.68", "O 99 (GaZn3) 2.94 -3.48 -3.55 -3.41 -3.68 0.23", "O 114 (In2GaZn) 2.96 -3.10 -2.62 -2.47 -2.78 0.50", "O 145 (In2Zn2) 3.05 -2.27 -2.32 -2.21 -2.41 0.16", "Zn 64 (4 O) 3.05 -18.9 -21.4 -21.8 -22.6 0.83", "Zn 51 (4 O) 3.16 23.9 23.9 24.3 24.3 0.25", "Zn 62 (4 O) 3.18 -20.6 -21.2 -21.4 -22.0 0.70", "Ga 30 (4 O) 3.42 -11.0 -10.3 -10.3 -10.7 0.10", "O 157 (InZn3) 3.47 -2.50 -2.82 -2.74 -3.00 0.89", "Zn 38 (4 O) 3.59 13.7 18.6 19.1 19.1 0.30", "O 147 (Zn3) 3.59 3.32 4.26 4.04 4.37 0.56", "O 131 (In3Zn) 3.77 1.45 1.64 1.57 1.70 0.92", "Zn 48 (4 O) 3.77 27.5 29.6 30.1 30.6 0.57", "In 0 (6 O) 3.83 180 196 195 206 0.68", "O 153 (InZn3) 3.93 -2.23 -2.04 -1.90 -2.22 0.52", "In 7 (6 O) 3.95 303 297 295 310 0.55"]}, "run_times": ["r²SCAN ground state, with core levels and field gradients, in VASP, 2 runs (162 to 163 atoms): 588 to 694 s each on 16 vCPUs (AMD EPYC).", "LAK ground state, with core levels and field gradients, in VASP (163 atoms): 649 s on 16 vCPUs (Intel Xeon).", "HSE06 ground state, with core levels and field gradients, in VASP (163 atoms): 3,027 s on 16 vCPUs (Intel Xeon)."]}